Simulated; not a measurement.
{"formula": "YCu2Zn2", "space_group": "I4/mmm", "property": "orbital make-up of the electronic states", "method": {"name": "r²SCAN, with Löwdin's projections of the states", "program": "our DFT code", "known_error": "In our tests on 61 crystals, our DFT code and VASP agreed within 0.05 eV on a centre and 1 point on a share nine times in ten, but another choice of orbitals often changes a share by 10 to 60% of itself, and typically moves a centre by 0.1 eV, or by 0.3 for an early metal's d and 0.7 for a metal's p."}, "notes": ["Our DFT code projects the states on free atoms' orbitals, made orthogonal by Löwdin's method, and our own script averages over energy, so counts and shares are approximate.", "A shell's centre is the mean energy of the middle 80% of its filled states, over all its element's atoms, and its marks are the means around their 10% and 90% points. Its count includes its share of the bonds, so a formally empty shell has one too.", "In our tests against measurement (in arXiv:1505.05245 and arXiv:2007.11150), r²SCAN put the d states of Zn and Cd 1.6 to 3.2 eV too high.", "Energies are from the Fermi level, and states are counted down to −12 eV, or −17 for Y 4d and Zn 3d. A shell may have gaps between its marks, so its centre is a mean and needn't be a level. Weight in a distant band can pull a mark far out, and the centre too.", "Densities of states are of both spins, and are converged to about 5%, except beside narrow peaks and in dips. Those at the Fermi level are averaged over about 0.1 eV, so beside a steep edge they take in its tail.", "The d shell of Y is wide enough to take in part of the neighbours' states, so its weight in the filled states and at the Fermi level can be too high."], "caution": "Some of these results are doubtful; see the notes after them.", "structure": {"cell": {"a": 3.902, "c": 10.905}, "sites": [["Y", "2a", 0, 0, 0], ["Cu", "4e", 0, 0, 0.3906], ["Zn", "4d", 0, 0.5, 0.25]], "relaxed_in": "r²SCAN", "starting_structure": "a calculated one from the Alexandria database"}, "values": {"filled_shells": {"Y 4d": {"electrons_per_atom": 2.4, "centre_eV": -2.24, "lower_mark_eV": -5.5, "upper_mark_eV": -0.2}, "Cu 3d": {"electrons_per_atom": 9.8, "centre_eV": -3.3, "lower_mark_eV": -4.0, "upper_mark_eV": -2.6}, "Zn 3d": {"electrons_per_atom": 10.0, "centre_eV": -7.42, "lower_mark_eV": -7.8, "upper_mark_eV": -7.0}}, "states_at_the_fermi_level_per_eV_per_atom": 0.47, "mean_states_per_eV_per_atom_in_ranges_from_the_fermi_level": {"−1.5 to 0 eV": 0.43, "−0.3 to 0 eV": 0.5, "0 to 0.3 eV": 0.48, "0 to 1.5 eV": 0.5}, "shares_at_the_fermi_level_percent": {"Y 4d": 41, "Cu 3d": 8, "Zn 3d": 1, "the rest": 50}, "states_at_the_fermi_level_per_eV_per_atom_of_its_element": {"Y 4d": 0.97, "Cu 3d": 0.094, "Zn 3d": 0.008}}, "ground_state": {"method": "r²SCAN", "program": "our DFT code", "energy_above_hull_meV_per_atom": 55, "magnetic_order": "none"}, "notes_on_the_results": {"notes": ["Within 1.5 eV of the Fermi level the density of states, per eV and atom and averaged over about 0.1 eV, is highest (0.56) at +0.60 eV. It stays above half of that from −1.53 to +1.48 eV, which reaches beyond those 1.5 eV. Within 1.5 eV of the Fermi level it is lowest (0.27) at the upper end of that range.", "The rest of the states lies in shells that aren't named, such as most elements' outer s, or in no orbital, as between the atoms. At the Fermi level it is so large that the named shells are a poor description. Most metals' empty p shells aren't projected on, so their neighbours' counts and shares take in part of that weight."]}, "run_times": {"this_property": ["Our DFT code, r²SCAN single point with density of states (5 atoms, 10×10×10 k-mesh, 18×18×18 k-mesh for the density of states): 39 s on 4 vCPUs (AMD EPYC)."]}}